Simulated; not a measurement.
{"material": "amorphous Sn₄₅In₃₂Ga₂₃ oxide", "nominal_atomic_percent": {"Ga": 8.44, "In": 11.74, "O": 63.3, "Sn": 16.51}, "how_its_cells_were_made": "The learned potential PET-MAD-S 1.6 cooled 6 melts of about 99 atoms (starting temperature 3600 to 4300 K) at 79 to 240 K/ps, with its pressure corrected to DFT's, to 45% of their starting temperature, and then to 300 K in a few ps. VASP, in r²SCAN+rVV10 without spin, then relaxed each glass's atoms and volume at 0 K. Springs kept the hot anions from pairing. So fast a quench leaves more disorder than a real glass has, and the composition may really crystallise or unmix.", "cell": "Number 6 of 6. One cell's values scatter about the glass's.", "atoms_in_the_cell": {"Ga": 8, "In": 12, "O": 62, "Sn": 16}, "structure": {"method": "A learned potential's quench, last relaxed in r²SCAN+rVV10 by our DFT code.", "cubic_cell_side_angstrom": 10.761, "positions_angstrom": {"Ga": [[2.3, 7.99, 0.71], [5.64, 6.62, 8.28], [8.62, 6.78, 7.63], [0.31, 1.25, 7.8], [3.33, 1.76, 9.06], [2.55, 4.96, 1.97], [8.29, 5.16, 0.02], [4.56, 2.94, 3.26]], "In": [[0.7, 0.06, 0.24], [9.02, 8.98, 4.02], [3.7, 0.56, 6.28], [6.45, 1.92, 7.66], [4.22, 8.66, 3.63], [8.36, 1.7, 10.66], [10.6, 2.97, 2.16], [1.02, 7.41, 3.79], [0.7, 5.39, 10.29], [9.0, 10.06, 8.2], [0.96, 8.4, 8.47], [9.46, 5.17, 4.65]], "O": [[5.88, 9.65, 2.7], [6.28, 2.62, 4.0], [7.18, 8.22, 4.67], [4.97, 4.92, 5.12], [5.22, 6.93, 2.89], [3.99, 6.15, 7.58], [10.11, 0.32, 6.49], [6.66, 2.64, 9.67], [7.28, 0.96, 1.71], [8.44, 5.18, 8.96], [8.09, 2.84, 6.58], [8.69, 9.07, 1.95], [8.21, 0.21, 4.43], [0.49, 8.82, 0.61], [2.88, 7.09, 4.46], [5.33, 10.47, 0.06], [1.86, 6.68, 1.96], [3.0, 9.31, 2.02], [4.07, 3.52, 8.72], [0.43, 4.08, 8.82], [9.61, 7.87, 9.02], [3.02, 8.98, 7.86], [4.85, 2.43, 6.42], [3.97, 5.21, 0.79], [8.45, 10.21, 10.29], [7.04, 5.45, 1.32], [1.06, 7.57, 6.6], [9.51, 1.92, 8.75], [10.17, 1.44, 0.85], [2.25, 4.51, 6.24], [4.42, 1.09, 2.93], [8.68, 3.58, 1.01], [8.47, 8.53, 6.86], [4.93, 8.0, 5.69], [2.56, 1.65, 4.9], [0.48, 4.55, 3.72], [1.86, 0.91, 1.92], [2.89, 9.84, 4.93], [5.82, 5.63, 9.81], [6.86, 6.34, 6.92], [1.76, 7.08, 9.87], [0.33, 9.43, 3.76], [8.94, 3.14, 3.69], [0.2, 1.67, 3.93], [5.55, 10.64, 5.35], [3.75, 2.14, 0.06], [9.74, 6.21, 0.55], [5.58, 3.33, 1.68], [10.69, 2.91, 6.26], [7.05, 7.94, 0.22], [9.58, 5.52, 6.66], [2.1, 1.51, 7.74], [7.51, 5.3, 3.97], [9.83, 7.06, 3.94], [2.72, 10.51, 10.24], [4.57, 0.53, 8.28], [7.21, 0.03, 7.49], [5.8, 8.49, 8.29], [2.99, 3.8, 3.34], [1.24, 4.06, 1.03], [4.13, 7.96, 10.73], [0.26, 10.38, 8.9]], "Sn": [[9.52, 3.82, 7.81], [3.72, 0.38, 1.2], [5.49, 6.69, 0.88], [5.05, 3.75, 10.5], [4.35, 9.49, 9.31], [3.02, 7.52, 6.4], [6.38, 0.62, 3.6], [1.5, 3.32, 4.92], [9.34, 8.16, 0.29], [6.13, 6.46, 4.78], [9.29, 1.72, 5.25], [4.09, 4.25, 6.77], [7.0, 9.82, 1.02], [7.32, 3.81, 2.62], [6.57, 9.19, 6.39], [1.61, 0.17, 3.78]]}}, "density": {"method": "The volume that VASP's r²SCAN+rVV10 gave after the learned potential's quench.", "known_error": "It was 4% from the measured density (root mean square) in 45 oxide glasses and dense films.", "g_per_cm3": 6.43}, "thermal_conductivity": {"method": "Calculated by the harmonic theory of Allen and Feldman, in r²SCAN+rVV10 without spin, by our plane-wave PAW DFT code. That relaxed the cell's atoms again at its volume, to 0.003 eV/Å, and found its force constants by perturbation theory, at 500 eV and Γ. They were interpolated to 4×4×4 wavevectors, with the long-ranged forces of the Born charges. A mode's diffusivity sums its couplings to the others by the heat flux, and we gave that sum's delta function a Gaussian's standard deviation of 1.1 meV, which is four spacings of the lower half of the modes. The modes have Bose–Einstein statistics, and the structure is frozen at every temperature. Anharmonicity, the long free paths of sound waves, any electrons' heat and a film's interfaces are left out.", "known_error": "It usually reads low, and it failed its check on films. For about 55 bulk oxide glasses at room temperature, it gave a median 0.8 of the measured value, and 0.65 to 1.1 for eight in ten. About a quarter of those were measured as diffusivities, which we multiplied by our own heat capacities. For 19 oxide and nitride films the median was 0.8 too, but that range was 0.5 to 1.6, and it predicted the changes between one laboratory's films no better than assuming none. In–Zn and In–Ga–Zn oxides read 0.45 to 0.75, and no oxide of Hf or Zr could be checked. Other temperatures are nearly unchecked, and the cold values can be much lower still, as Si₃N₄'s was at 100 K.", "at_300_k_w_per_m_k": 0.774, "along_x_y_and_z_at_300_k_w_per_m_k": [0.79, 0.752, 0.778], "by_temperature_w_per_m_k": {"100 K": 0.419, "150 K": 0.557, "200 K": 0.655, "250 K": 0.724, "300 K": 0.774, "400 K": 0.835, "500 K": 0.868, "600 K": 0.888}}, "dielectric_response": {"method": "Perturbation theory in r²SCAN+rVV10 by our DFT code, on a shifted 2×2×2 mesh, with the ions' part from the harmonic modes at Γ. One soft mode can dominate that part in a cell.", "known_error": "These weren't themselves checked against measurements. In 356 oxide cells both constants were a median 2% above those of a method in VASP, whose static constant erred by about 25% against measured oxides. That one was 1.6 to 1.8 times too high for five of nine films with much La or Zr, and only 0.4 to 0.6 of the four highest measured constants, those of Nb₂O₅, SrTa₂O₆, LaLuO₃ and a bismuth borate.", "electronic_dielectric_constant": 4.2, "static_dielectric_constant": 15.3, "mean_born_charges_e": {"Ga": 3.01, "In": 3.3, "O": -2.08, "Sn": 4.06}}, "notes_on_the_results": {"remarks": ["1 of the 6 melts showed Bragg peaks at first, and ended amorphous only when cooled again, faster."]}, "run_times": ["r²SCAN+rVV10 relaxation, perturbation theory with a field and Allen–Feldman sums in our DFT code (98 atoms): 601 s on 16 vCPUs (AMD EPYC)."]}